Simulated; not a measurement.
{"formula": "AgPtAsS2", "space_group": "Cmc2_1", "property": "Seebeck coefficient against doping and temperature", "of": {"carriers": "holes"}, "method": {"name": "Boltzmann equation at a constant relaxation time, on r²SCAN's bands with spin–orbit coupling", "program": "The DFT code and BoltzTraP2 26.3.1", "known_error": "In our tests on 18 doped crystals with gaps under 1 eV in r²SCAN, it missed 76 measured coefficients by 24 μV/K in the median, and nine in ten by under 100. Our checks add no k-points between the lines that a note describes, so a value can occasionally be off by several times what they show, above all where many bands cross near an edge, as in a supercell."}, "notes": ["The undoped values hang on the gap, and the coefficient above all on the assumption that electrons and holes have the same relaxation time.", "Each mass is that of one parabolic band with as many holes and the same conductivity or Seebeck coefficient. Those are of the holes alone, and count the undoped crystal's own among them.", "The values without an axis are for grains of all orientations side by side.", "While one sign of carrier conducts, the coefficient depends on how the relaxation time changes with energy, and not on its length. The second set of values has scattering in proportion to the density of states, which in doped crystals missed measurements by more, nearly always falling short, and sometimes had the wrong sign.", "Doping only moves the Fermi level in the static crystal's bands, which is crude at 10²¹ per cm³. Phonon drag and polarons are left out, and whether the crystal can be so doped or so heated isn't calculated.", "The remaining notes are on the crystal's structure and ground state.", "r²SCAN puts Cu's and Ag's filled d levels too high, so such a compound's gap is typically 0.6 to 1.1 eV too narrow, and can close."], "caution": "Some of these results are doubtful; see the notes after them.", "structure": {"cell": {"a": 3.789, "b": 17.255, "c": 5.93}, "sites": [["Ag", "4a", 0, 0.0373, 0], ["Pt", "4a", 0, 0.316, 0.0099], ["As", "4a", 0, 0.2676, 0.4019], ["S", "4a", 0, 0.0989, 0.6107], ["S", "4a", 0, 0.3695, 0.6374]], "relaxed_in": "r²SCAN", "starting_structure": "a calculated one, made by putting other elements into a structure from the Materials Project or the Crystallography Open Database and relaxing it with the learned potential PET-OMat"}, "values": {"net_doping_per_cm3": [1e+18, 1e+19, 1e+20, 1e+21], "seebeck_coefficient_microvolt_per_K": {"300 K": [357, 241, 86, 41], "600 K": [-77, 125, 161, 82], "900 K": [-96, -56, 158, 118]}, "seebeck_coefficient_with_scattering_by_density_of_states_microvolt_per_K": {"300 K": [307, 195, 48, -46], "600 K": [-5, 123, 90, -45], "900 K": [-1, 20, 94, -15]}, "seebeck_coefficient_by_axis_microvolt_per_K": {"a": {"300 K": [387, 242, 86, 24], "600 K": [17, 184, 156, 56], "900 K": [-39, 1, 163, 89]}, "b": {"300 K": [351, 240, 86, 50], "600 K": [-101, 109, 165, 85], "900 K": [-117, -78, 153, 114]}, "c": {"300 K": [259, 240, 87, 77], "600 K": [-218, -12, 178, 138], "900 K": [-174, -141, 150, 175]}}, "conductivity_over_relaxation_time_1e18_per_ohm_m_s": {"300 K": [0.056, 0.5, 4.6, 22], "600 K": [0.62, 0.71, 3.9, 20], "900 K": [2.4, 2.3, 3.5, 18]}, "conductivity_over_relaxation_time_by_axis_1e18_per_ohm_m_s": {"a": {"300 K": [0.1, 0.92, 8.5, 35], "600 K": [0.9, 1.2, 7.1, 31], "900 K": [3.4, 3.4, 5.9, 27]}, "b": {"300 K": [0.038, 0.34, 3.1, 17], "600 K": [0.45, 0.5, 2.7, 15], "900 K": [1.8, 1.7, 2.5, 13]}, "c": {"300 K": [0.029, 0.23, 2.1, 13], "600 K": [0.52, 0.45, 1.9, 14], "900 K": [2.0, 1.9, 2.2, 14]}}, "undoped_seebeck_coefficient_microvolt_per_K": {"300 K": -132, "600 K": -103, "900 K": -100}, "undoped_seebeck_coefficient_with_scattering_by_density_of_states_microvolt_per_K": {"300 K": -135, "600 K": -24, "900 K": -4}, "undoped_seebeck_coefficient_by_axis_microvolt_per_K": {"a": {"300 K": 17, "600 K": -10, "900 K": -43}, "b": {"300 K": -151, "600 K": -128, "900 K": -121}, "c": {"300 K": -342, "600 K": -236, "900 K": -177}}, "undoped_conductivity_over_relaxation_time_1e18_per_ohm_m_s": {"300 K": 0.029, "600 K": 0.63, "900 K": 2.4}, "undoped_conductivity_over_relaxation_time_by_axis_1e18_per_ohm_m_s": {"a": {"300 K": 0.04, "600 K": 0.89, "900 K": 3.4}, "b": {"300 K": 0.02, "600 K": 0.46, "900 K": 1.8}, "c": {"300 K": 0.026, "600 K": 0.54, "900 K": 2.0}}, "undoped_carriers_of_each_sign_per_cm3": {"300 K": 2.2e+17, "600 K": 5.9e+18, "900 K": 3e+19}, "fermi_level_below_the_valence_band_top_eV": {"300 K": [-0.07, 0.0, 0.11, 0.32], "600 K": [-0.09, -0.06, 0.08, 0.29], "900 K": [-0.09, -0.08, 0.02, 0.26]}, "conductivity_mass_in_electron_masses": {"300 K": [0.56, 0.57, 0.61, 1.3], "600 K": [0.65, 0.65, 0.72, 1.4], "900 K": [0.89, 0.9, 0.96, 1.6]}, "seebeck_mass_in_electron_masses": {"300 K": [0.63, 0.63, 0.65, 1.4], "600 K": [0.69, 0.7, 0.75, 1.4], "900 K": [0.9, 0.9, 0.96, 1.5]}, "highest_power_factor_over_relaxation_time_1e10_W_per_m_K2_s": {"300 K": null, "600 K": 14, "900 K": 25}, "doping_at_that_power_factor_per_cm3": {"300 K": null, "600 K": 1e+21, "900 K": 1e+21}, "seebeck_coefficient_at_that_power_factor_microvolt_per_K": {"300 K": null, "600 K": 82, "900 K": 118}, "with_a_coefficient_of_at_least_100_microvolt_per_K": {"highest_power_factor_over_relaxation_time_1e10_W_per_m_K2_s": {"600 K": 12}, "doping_at_that_power_factor_per_cm3": {"600 K": 4e+20}, "seebeck_coefficient_at_that_power_factor_microvolt_per_K": {"600 K": 101}}, "gap_of_these_bands_eV": 0.21}, "ground_state": {"method": "r²SCAN", "program": "dft", "energy_above_hull_meV_per_atom": 0, "magnetic_order": "none"}, "notes_on_the_results": {"notes": ["The undoped crystal's own electrons and holes change the coefficient by 10 μV/K or more up to 10¹⁸ per cm³ at 300 K, up to 10¹⁹ at 600 K and up to 10²⁰ at 900 K, and the second set's often at heavier doping and lower temperature too. Those values, of which some even have their sign reversed, hang on the gap, and on giving electrons and holes the same relaxation time. r²SCAN usually makes a gap too narrow. HSE06 gives these bands a gap of 0.69 eV.", "The bands have a gap of 0.21 eV, against a gap of 0.24 eV without spin–orbit coupling.", "Within 0.3 eV of their top, the valence bands have maxima at the zone-boundary point k = (0, 1, 0) (one valley) and at a point near k = (0.21, 0, 0) (2 valleys, in one spin–orbit branch, 0.23 eV lower). Here k is in the reciprocal axes of the conventional cell. Valleys with a barrier of under 15 meV between them count as one. Where the coupling parts the spins, a valley that is named for a point may lie beside it. Where two bands cross, the interpolation can make the crossing look like a valley.", "The sums count the calculated bands' states within 1.2 eV of the band edges, with BoltzTraP2's limit on the Fermi function's argument (fd._FD_XMAX) set to 60. For the second set, our script finds the mean squared velocity at each energy in bins of 0.005 meV, on up to eight randomly shifted k-meshes.", "BoltzTraP2 interpolated the bands from 1,030 k-points that symmetry leaves distinct, and misses further points near the edges by about 1 meV. The crystal's lattice planes lie up to 8.6 Å apart, so each k-point near a band edge was put on a line of 16 across the zone, at right angles to those planes. As a check, the sums were repeated with lines of half as many, and with a Fourier series that is smoother from one line to the next, and on a coarser mesh of the interpolated bands, each time with other random shifts. That changes the given tables of Seebeck coefficients and conductivities by 1% or less, with a coefficient's size taken as at least 86 μV/K and at most 500. Any that it changes by over 5%, or doesn't give, is null, as is an axis's coefficient wherever its conductivity is. So is any mass or power factor that rests on one, or itself changes by over 10%, or whose best doping isn't settled.", "The highest power factor is sought among the dopings of 10¹⁷ to 10²¹ per cm³ that give the coefficient the carriers' own sign, and leave the Fermi level within 0.5 eV of the gap. At 600 and 900 K it is still rising at one of those limits. At 600 K its coefficient is under 100 μV/K in size, so the carriers' own conduction of heat would leave a poor thermoelectric."]}, "run_times": {"this_property": ["r²SCAN+SOC single point with band energies, 4 runs (10 atoms, 135 k-points): from 14 s (bands at 4 k-points) to 53 s (bands at 176 k-points) on 16 vCPUs (AMD EPYC), summing to 2.2 min.", "r²SCAN+SOC single point with band energies, 3 runs (10 atoms, 135 k-points, bands at 239 k-points): 81 s to 3.8 min each on 16 vCPUs (Intel Xeon), summing to 6.9 min.", "BoltzTraP2, band interpolation and Boltzmann transport, 4 runs (10 atoms, 14 bands): from 48 s to 99 s (both of those: 1,030 irreducible k-points) on 4 vCPUs (Intel Xeon), summing to 4.9 min.", "BoltzTraP2, band interpolation and search for valleys (10 atoms, 14 bands, 319 irreducible k-points): 12 s on 4 vCPUs (AMD EPYC).", "Together these used 2.8 vCPU-hours."]}}